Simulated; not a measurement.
{"formula": "TiAu2", "space_group": "I4/mmm", "property": "relaxed structure and ground state", "method": {"name": "MS2", "program": "VASP 6.6.1", "in_general": "The crystal is relaxed with density functional theory in VASP, a plane-wave PAW code, using MS2, a meta-GGA functional, with spin. DFT starts from a learned potential's guess (PET-MAD or PET-OMat) where that lies near the starting structure, and from the starting structure too where the guess goes far. A few collinear magnetic orders are tried wherever a moment survives, and the relaxation keeps the starting symmetry unless such an order lowers it. All this is at 0 K, for perfectly ordered crystals, without zero-point energy, spin–orbit coupling, a Hubbard U or long-range dispersion forces. VASP gives the energies, forces and stresses, and our own optimiser moves the atoms and the cell, with the stress corrected for the finite cutoff. In our tests, runs on one structure settled in states up to 0.17 eV per atom apart, and volumes were up to 8% too small.", "caveats": ["In our tests on magnetic metals, MS2's runs in VASP on one structure settled in states up to 0.17 eV per atom apart."]}, "values": {"volume_Å3_per_atom": 16.5, "density_g_per_cm3": 14.82, "formation_energy_eV_per_atom": -0.511, "band_gap_eV": 0.0, "magnetic_order": "antiferromagnetic", "net_spin_moment_μB_per_formula_unit": 0.0, "largest_atomic_spin_moment_μB": 0.52}, "structure": {"cell": {"a": 3.41, "c": 8.514}, "sites": [["Ti", "2a", 0, 0, 0], ["Au", "4e", 0, 0, 0.3348]], "relaxed_in": "MS2", "starting_structure": "a calculated one from the Materials Project", "before_relaxation": {"space_group": "I4/mmm", "cell": {"a": 3.437, "c": 8.579}, "sites": [["Ti", "2a", 0, 0, 0], ["Au", "4e", 0, 0, 0.3356]]}}, "notes_on_the_results": {"notes": ["Relaxed TiAu₂: space group I4/mmm, 3 atoms in the primitive cell, 16.50 Å³ per atom, 14.82 g/cm³", "Neighbours: Ti has 10 Au (8 at 2.79 and 2 at 2.85 Å) and 4 Ti at 3.41 Å. Au has 5 Ti (4 at 2.79 and 1 at 2.85 Å) and 5 Au at 2.81 Å.", "Formation energy: −0.511 eV per atom, from hcp Ti (space group P6_3/mmc) and fcc Au (space group Fm-3m).", "Magnetism: antiferromagnetic, with no net moment. Spins are parallel out to 4.82 Å, and opposed in all of the Ti–Ti pairs at 4.89 Å and in none at 6.82 Å. The spins form alternating (001) layers, 4.3 Å apart. The moments within atomic spheres, whose radii are about 0.4 of each atom's shortest bond and so grow with it, are Ti ±0.52 μB.", "This is the lowest state found from five collinear starts. On the structure relaxed from parallel spins, rougher runs with fewer k-points give the states these energies in meV per Ti, by the share of Ti–Ti pairs that are opposed: this order (none at 3.41 Å and all at 4.89 Å), −13.8; parallel (0.4 μB on Ti), 0; half at 3.41 Å and half at 4.89 Å (0.4 μB on Ti), +12.4; no moments, +32. With each relaxed and with the full k-points, this state lies 10.4 meV per Ti below parallel spins.", "Band gap (MS2): none, so it is a metal. The density of states at the Fermi level, averaged over about 0.1 eV, is 0.43 per eV per atom."]}, "run_times": {"this_calculation": ["VASP, MS2 single point, 6 runs (light settings): from 38 s (3 atoms, 512 k-points) to 6.5 min (6 atoms, 256 k-points, spin-polarised) on 4 vCPUs, summing to 14 min.", "VASP, MS2 single point, 2 runs (6 atoms, spin-polarised): 3.0 min (288 k-points, light settings) and 6.2 min (1,152 k-points) on 16 vCPUs.", "The learned potential PET-OMat, finite-difference Hessian to precondition DFT's relaxation, 3 runs: from 10 s to 12 s (both of those: 3 atoms) on 4 vCPUs (AMD EPYC), summing to 32 s.", "VASP, MS2 relaxation (3 atoms, 400 k-points, spin-polarised, 3 steps): 3.6 min on 4 vCPUs (AMD EPYC).", "VASP, MS2 relaxation, 2 runs (spin-polarised, 3 steps): 4.6 min (3 atoms, 2,304 k-points) and 13 min (6 atoms, 1,152 k-points) on 16 vCPUs (AMD EPYC).", "VASP, MS2 single point with band energies (6 atoms, 1,152 k-points, bands at 115 k-points, spin-polarised): 11 min on 16 vCPUs (AMD EPYC).", "Together these used 11 vCPU-hours."]}}